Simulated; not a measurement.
{"material": "amorphous La₂Si₂O₇", "nominal_atomic_percent": {"La": 18.18, "O": 63.64, "Si": 18.18}, "how_its_cells_were_made": "The learned potential PET-MAD-S 1.6 cooled 6 melts of about 99 atoms (starting temperature 3800 to 4200 K) at 85 to 92 K/ps, with its pressure corrected to DFT's, to 45% of their starting temperature, and then to 300 K in a few ps. VASP, in r²SCAN+rVV10 without spin, then relaxed each glass's atoms and volume at 0 K. Springs kept the hot anions from pairing. So fast a quench leaves more disorder than a real glass has, and the composition may really crystallise or unmix.", "cell": "Number 5 of 6. One cell's values scatter about the glass's.", "atoms_in_the_cell": {"La": 18, "O": 63, "Si": 18}, "structure": {"method": "A learned potential's quench, last relaxed in r²SCAN+rVV10 by our DFT code.", "cubic_cell_side_angstrom": 11.185, "positions_angstrom": {"La": [[6.44, 8.96, 8.36], [5.08, 6.04, 3.21], [2.78, 11.09, 7.19], [3.12, 2.36, 3.6], [0.34, 1.71, 1.35], [10.87, 8.84, 6.93], [3.63, 3.94, 7.18], [8.15, 8.11, 2.84], [5.6, 1.55, 10.09], [8.36, 4.24, 1.14], [9.43, 0.75, 8.61], [7.47, 3.4, 5.53], [0.06, 3.29, 5.8], [2.48, 8.53, 10.48], [4.94, 10.05, 4.22], [3.04, 4.61, 0.21], [8.6, 0.94, 3.14], [9.15, 5.57, 8.57]], "O": [[2.54, 0.67, 1.94], [6.22, 8.69, 11.13], [1.91, 8.95, 7.95], [4.15, 8.74, 8.8], [0.65, 10.81, 5.99], [2.66, 6.64, 7.24], [8.7, 7.82, 9.12], [0.35, 4.82, 4.04], [7.13, 3.13, 3.24], [0.02, 6.72, 8.02], [8.54, 10.05, 4.34], [2.41, 2.91, 5.7], [10.1, 3.27, 8.3], [6.04, 6.52, 9.84], [2.07, 6.17, 9.75], [9.64, 2.64, 2.08], [1.64, 3.68, 1.99], [10.46, 10.88, 1.99], [9.34, 6.32, 1.55], [5.26, 1.28, 3.1], [5.25, 2.31, 6.32], [3.19, 1.94, 8.67], [2.83, 5.61, 3.18], [0.71, 1.38, 3.92], [3.69, 2.26, 0.22], [6.53, 9.24, 5.94], [7.26, 10.39, 1.78], [4.18, 6.94, 0.51], [7.51, 6.75, 6.59], [5.74, 8.23, 3.29], [1.4, 4.49, 7.72], [7.29, 10.84, 10.14], [5.04, 7.24, 7.2], [6.62, 2.26, 0.91], [9.23, 2.15, 5.23], [4.75, 4.12, 9.71], [10.82, 7.6, 10.88], [8.78, 9.07, 0.24], [9.63, 7.6, 5.28], [3.66, 9.08, 6.08], [6.93, 0.5, 5.6], [9.26, 4.99, 6.14], [1.12, 3.1, 10.11], [7.44, 4.29, 10.03], [6.3, 4.94, 7.8], [10.03, 1.95, 10.54], [1.41, 9.45, 1.02], [0.86, 6.08, 1.55], [5.39, 5.23, 5.48], [4.25, 10.92, 11.05], [6.63, 6.34, 1.28], [7.81, 5.99, 4.1], [0.74, 1.13, 8.27], [4.79, 3.78, 2.25], [10.19, 4.64, 10.54], [8.68, 10.2, 7.08], [2.88, 0.18, 4.78], [5.31, 0.02, 7.77], [10.67, 8.26, 2.29], [10.42, 9.77, 9.31], [1.83, 0.64, 10.6], [7.26, 1.77, 7.93], [1.04, 9.83, 3.63]], "Si": [[6.0, 6.13, 6.66], [1.25, 11.17, 4.53], [3.16, 0.73, 0.47], [1.34, 5.09, 2.84], [6.11, 4.93, 9.44], [5.75, 7.13, 0.18], [0.34, 9.67, 2.18], [10.74, 6.99, 1.23], [1.74, 1.74, 9.37], [3.42, 8.12, 7.4], [5.88, 2.56, 2.32], [7.34, 9.89, 0.27], [8.67, 6.34, 5.42], [9.7, 8.6, 10.15], [7.78, 10.22, 5.74], [6.14, 1.12, 6.95], [1.47, 6.02, 8.23], [10.64, 3.28, 9.84]]}}, "density": {"method": "The volume that VASP's r²SCAN+rVV10 gave after the learned potential's quench.", "known_error": "It was 4% from the measured density (root mean square) in 45 oxide glasses and dense films.", "g_per_cm3": 4.76}, "thermal_conductivity": {"method": "Calculated by the harmonic theory of Allen and Feldman, in r²SCAN+rVV10 without spin, by our plane-wave PAW DFT code. That relaxed the cell's atoms again at its volume, to 0.003 eV/Å, and found its force constants by perturbation theory, at 500 eV and Γ. They were interpolated to 4×4×4 wavevectors, with the long-ranged forces of the Born charges. A mode's diffusivity sums its couplings to the others by the heat flux, and we gave that sum's delta function a Gaussian's standard deviation of 1.2 meV, which is four spacings of the lower half of the modes. The modes have Bose–Einstein statistics, and the structure is frozen at every temperature. Anharmonicity, the long free paths of sound waves, any electrons' heat and a film's interfaces are left out.", "known_error": "It usually reads low, and it failed its check on films. For about 55 bulk oxide glasses at room temperature, it gave a median 0.8 of the measured value, and 0.65 to 1.1 for eight in ten. About a quarter of those were measured as diffusivities, which we multiplied by our own heat capacities. For 19 oxide and nitride films the median was 0.8 too, but that range was 0.5 to 1.6, and it predicted the changes between one laboratory's films no better than assuming none. In–Zn and In–Ga–Zn oxides read 0.45 to 0.75, and no oxide of Hf or Zr could be checked. Other temperatures are nearly unchecked, and the cold values can be much lower still, as Si₃N₄'s was at 100 K.", "cautions": ["Some of these results are doubtful; see the notes after them."], "at_300_k_w_per_m_k": 0.595, "along_x_y_and_z_at_300_k_w_per_m_k": [0.596, 0.595, 0.594], "by_temperature_w_per_m_k": {"100 K": 0.341, "150 K": 0.442, "200 K": 0.51, "250 K": 0.559, "300 K": 0.595, "400 K": 0.643, "500 K": 0.672, "600 K": 0.69}, "notes_on_the_results": {"cautions": ["In this cell, some interpolated modes away from Γ are imaginary, and are left out."]}}, "dielectric_response": {"method": "Perturbation theory in r²SCAN+rVV10 by our DFT code, on a shifted 2×2×2 mesh, with the ions' part from the harmonic modes at Γ. One soft mode can dominate that part in a cell.", "known_error": "These weren't themselves checked against measurements. In 356 oxide cells both constants were a median 2% above those of a method in VASP, whose static constant erred by about 25% against measured oxides. That one was 1.6 to 1.8 times too high for five of nine films with much La or Zr, and only 0.4 to 0.6 of the four highest measured constants, those of Nb₂O₅, SrTa₂O₆, LaLuO₃ and a bismuth borate.", "electronic_dielectric_constant": 3.33, "static_dielectric_constant": 14.7, "mean_born_charges_e": {"La": 4.07, "O": -2.07, "Si": 3.18}}, "run_times": ["r²SCAN+rVV10 relaxation, perturbation theory with a field and Allen–Feldman sums in our DFT code (99 atoms): 507 s on 16 vCPUs (AMD EPYC)."]}